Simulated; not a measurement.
{"formula": "TlH4Cl", "space_group": "C2/m", "property": "orbital make-up of the electronic states", "method": {"name": "r²SCAN+rVV10, with Löwdin's projections of the states", "program": "our DFT code", "known_error": "In our tests on 61 crystals, our DFT code and VASP agreed within 0.05 eV on a centre and 1 point on a share nine times in ten, but another choice of orbitals often changes a share by 10 to 60% of itself, and typically moves a centre by 0.1 eV, or by 0.3 for an early metal's d and 0.7 for a metal's p."}, "notes": ["Our DFT code projects the states on free atoms' orbitals, made orthogonal by Löwdin's method, and our own script averages over energy, so counts and shares are approximate.", "A shell's centre is the mean energy of the middle 80% of its filled states, over all its element's atoms, and its marks are the means around their 10% and 90% points. Its count includes its share of the bonds, so a formally empty shell has one too.", "Energies are from the valence-band top, and states are counted down to −12 eV, or −17 for Tl 6s, Tl 6p and Cl 3p. A shell may have gaps between its marks, so its centre is a mean and needn't be a level. Weight in a distant band can pull a mark far out, and the centre too.", "The shares of the highest filled and the lowest empty state are means over any states that are degenerate with them. Those within 0.3 eV can differ, since a flatter band nearby can outweigh that state.", "The rest of the states lies in shells that aren't named, such as most elements' outer s, or in no orbital, as between the atoms.", "These states are calculated without spin–orbit coupling, which would split Tl 6p.", "The remaining notes are on the crystal's structure and ground state.", "Without spin–orbit coupling, the gap in r²SCAN+rVV10 of a halide of Tl or Pb is typically about 10% too narrow.", "With spin–orbit coupling a gap in r²SCAN+rVV10 is usually too narrow, so it needn't be nearer the real one than the gap without."], "structure": {"cell": {"a": 11.122, "b": 4.378, "c": 4.421, "beta": 112.39}, "sites": [["Tl", "2a", 0, 0, 0], ["H", "4i", 0.2334, 0, 0.7206], ["H", "4i", 0.2822, 0, 0.8928], ["Cl", "2d", 0, 0.5, 0.5]], "relaxed_in": "r²SCAN+rVV10", "starting_structure": "a calculated one from the Alexandria database"}, "values": {"filled_shells": {"Tl 6s": {"electrons_per_atom": 2.0, "centre_eV": -3.64, "lower_mark_eV": -5.3, "upper_mark_eV": -0.7}, "Tl 6p": {"electrons_per_atom": 0.7, "centre_eV": null, "lower_mark_eV": null, "upper_mark_eV": -1.3}, "H 1s": {"electrons_per_atom": 1.0, "centre_eV": -5.58, "lower_mark_eV": -6.4, "upper_mark_eV": -4.5}, "Cl 3p": {"electrons_per_atom": 5.5, "centre_eV": -1.71, "lower_mark_eV": -3.3, "upper_mark_eV": -0.8}}, "shares_within_0.3_eV_of_the_valence_band_top_percent": {"Cl 3p": 66, "Tl 6s": 31, "Tl 6p": 2, "the rest": 1}, "shares_within_0.3_eV_of_the_conduction_band_bottom_percent": {"Tl 6p": 89, "H 1s": 6, "Cl 3p": 1, "the rest": 4}, "shares_of_the_highest_filled_state_percent": {"Cl 3p": 67, "Tl 6s": 32, "the rest": 1}, "shares_of_the_lowest_empty_state_percent": {"Tl 6p": 86, "H 1s": 5, "the rest": 9}}, "ground_state": {"method": "r²SCAN+rVV10", "program": "our DFT code", "energy_above_hull_meV_per_atom": 59, "magnetic_order": "none"}, "notes_on_the_results": {"notes": ["Part of Tl 6p lies far down, among the s bands, which pull its lower mark down to −14.1 eV, and can pull its centre too, which comes out at −4.81 eV, so neither is given as a value.", "The remaining notes are on the crystal's structure and ground state.", "The crystal's relaxation began in space group P-1 with 6 atoms in the primitive cell, and ended within 0.03 Å of the higher symmetry of space group C2/m."]}, "run_times": {"this_property": ["Our DFT code, r²SCAN+rVV10 single point with density of states (6 atoms, 6×6×6 k-mesh, 14×14×14 k-mesh for the density of states): 13 s on 16 vCPUs (Intel Xeon)."]}}